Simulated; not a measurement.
{"reaction": "AlEtCl2 → AlCl2 + Et", "what": "Loss of Et from dichloro(ethyl)aluminium as a radical, in the gas", "ligands": {"Et": "ethyl"}, "about": "Each species is calculated as one uncharged molecule in vacuum, in its lowest form found, whatever its form in a real solid, liquid or vapour. Molecules are chosen to fill series, and some have never been made.", "series": ["Loss of Et from MEtCl2 as a radical, in the gas", "Loss of X from AlCl2X as a radical, in the gas", "Loss of Et from AlEtZ2 as a radical, in the gas", "Loss of Et from AlEtₙCl₃₋ₙ as a radical, in the gas"], "method": {"program": "The DFT code, in Gaussian basis sets, with all electrons and scalar relativity (X2C).", "structures": "Shapes, conformers and spins were searched with the learned potential OrbMol-v2. The lowest few of each spin were then relaxed in PBE0-D3(BJ), which also gave the harmonic vibrations. That used x2c-TZVPPall on C and H, and the energies' basis on other atoms.", "energies": "Single points on those structures, each with a search for lower electronic states, in x2c-TZVPPall (quadruple zeta from K on) with added diffuse functions, and with no counterpoise correction. Open shells are unrestricted, and so is a singlet where that lowers it. Each species has the spin that is lowest in ωB97M-V, which is the main method. ωB97M(2) is a double hybrid.", "CCSD(T)": "On restricted Hartree–Fock orbitals, in x2c-TZVPPall, plus MP2's change on going to x2c-QZVPPall with added diffuse functions. Hf to Hg instead have cc-pwCVTZ-PP and cc-pwCVQZ-PP, with core potentials. The valence is correlated, with any shells just under it, and the rest is frozen. It isn't extrapolated to a complete basis.", "thermal_terms": "An ideal gas at 1 bar, of rigid rotors with PBE0-D3(BJ)'s unscaled harmonic vibrations. The entropy of modes under about 100 cm⁻¹ is damped by Grimme's formula. Only one conformer counts, so entropies and free energies of floppy molecules are rough. All the methods share these terms, and the spin–orbit shift.", "charges_and_bond_orders": "Intrinsic charges and spin populations come from the DFT code's own form of intrinsic atomic orbitals, and bond orders are Wiberg–Mayer indices in similar orbitals.", "spin_orbit_coupling": "Only degenerate radicals' first-order lowering is counted, from their PBE0 orbitals, or for a free atom from the DFT code's built-in PBE atom."}, "check_against_measurements": "This reaction counts as unchecked, as the check had too few cases like it. On 36 measured main-group bond enthalpies (nearly all to H, halogens or alkyls, and none of them to Ga or In), ωB97M-V is off by a mean of 10 kJ/mol (3.1%), and passes the marks that were set beforehand.", "check_of_the_search": "Of 139 random reactions that were searched again, with 2.5 times the effort and other random starts, 0 of 263 species and 2 of 32 saddles came out over 4 kJ/mol lower. The largest fall in a barrier was 41 kJ/mol (13%). The reaction enthalpies moved by a mean of 0.1 kJ/mol (0.04%). That leaves out 1 whose repeat hadn't ended.", "products_less_reactants": {"enthalpy_at_298_K_kJ_per_mol": {"ωB97M-V": 334.4, "PBE0-D3(BJ)": 310.8, "r²SCAN-D4": 296.3, "ωB97M(2)": 330.8, "CCSD(T)": 327.1}, "agreement": "The 5 values agree on its sign. They span 38 kJ/mol, or 11% of ωB97M-V's.", "its_parts_kJ_per_mol": {"ωB97M-V electronic energy": 346.8, "spin–orbit shift": 0.0, "PBE0-D3(BJ) zero-point energy": -15.6, "heating to 298 K": 3.1}, "PBE0-D3(BJ)_entropy_at_298_K_J_per_mol_K": 178, "ωB97M-V_Gibbs_energy_at_1_bar_kJ_per_mol": {"298 K": 281, "500 K": 244, "700 K": 207}, "D3(BJ)_dispersion's_part_of_PBE0's_value_kJ_per_mol": 8.0}, "the_broken_bond_in_PBE0-D3(BJ)": {"ligand": "Et", "distances_Å": {"Al–C": 1.938}, "bond_order": 0.83, "relaxed_force_constant_N_per_m": 236, "ligand's_intrinsic_charge_e": -0.33, "ligand's_Bader_charge_e": -0.69, "electronic_energy_to_part_the_unrelaxed_fragments_kJ_per_mol": 359, "their_relaxation_afterwards_kJ_per_mol": {"the rest": 0, "the ligand": -36}}, "ceilings_on_the_rate": {"method": "A rough ceiling, as no path was searched: the equilibrium constant, times the rate at which the two products would rejoin if every collision of hard spheres 5 Å across did so, and at most kT/h. A barrier to rejoining, a change of spin or the need to line up makes the real rate lower, perhaps by powers of ten. It's the forward rate alone, in the high-pressure limit, so a small molecule at a reactor's pressure can be far slower, and a surface far faster. The rates aren't checked against measurements, and an error of 10 kJ/mol changes one 8-fold at 300 °C. The methods share their entropies, whose error can be tenfold too, and isn't in the spread.", "200 °C": {"log10_of_the_rate_per_s": {"ωB97M-V": -17.6, "PBE0-D3(BJ)": -15.0, "r²SCAN-D4": -13.4, "ωB97M(2)": -17.2, "CCSD(T)": -16.8}, "spread_across_methods_in_powers_of_ten": 4.2, "in_ωB97M-V": {"set_by": "the products' parting", "ΔH_kJ_per_mol": 334, "log10_of_the_prefactor_of_exp(−ΔH/RT)_per_s": 19.2}}, "300 °C": {"log10_of_the_rate_per_s": {"ωB97M-V": -11.2, "PBE0-D3(BJ)": -9.0, "r²SCAN-D4": -7.7, "ωB97M(2)": -10.8, "CCSD(T)": -10.5}, "spread_across_methods_in_powers_of_ten": 3.5, "in_ωB97M-V": {"set_by": "the products' parting", "ΔH_kJ_per_mol": 333, "log10_of_the_prefactor_of_exp(−ΔH/RT)_per_s": 19.2}}, "400 °C": {"log10_of_the_rate_per_s": {"ωB97M-V": -6.7, "PBE0-D3(BJ)": -4.8, "r²SCAN-D4": -3.7, "ωB97M(2)": -6.4, "CCSD(T)": -6.1}, "spread_across_methods_in_powers_of_ten": 3.0, "in_ωB97M-V": {"set_by": "the products' parting", "ΔH_kJ_per_mol": 332, "log10_of_the_prefactor_of_exp(−ΔH/RT)_per_s": 19.1}}}, "species": [{"species": "AlEtCl2", "name": "dichloro(ethyl)aluminium", "formula": "C2H5AlCl2", "spin": "singlet", "starts_relaxed": {"by the learned potential": 24, "by DFT, until clearly higher": 2}, "in_PBE0-D3(BJ)": {"bonds_to_the_centre": [{"ligand": "Et", "count": 1, "distances_Å": {"Al–C": 1.938}, "bond_order": 0.83, "relaxed_force_constant_N_per_m": 236, "ligand's_intrinsic_charge_e": -0.33}, {"ligand": "Cl", "count": 2, "distances_Å": {"Al–Cl": 2.092}, "bond_order": 0.95, "relaxed_force_constant_N_per_m": 256, "ligand's_intrinsic_charge_e": -0.37}], "angles_degrees": {"C–Al–Cl": [121, 122], "Cl–Al–Cl": [117]}, "centre's_charge_e": {"intrinsic": 1.06, "Bader": 2.33}, "dipole_moment_D": 2.18, "highest_filled_level_eV": -8.32, "orbital_gap_eV": 7.4, "zero_point_energy_kJ_per_mol": 178.4, "entropy_at_298_K_J_per_mol_K": 367, "strongest_harmonic_infrared_bands_[cm⁻¹,km/mol]": [[591, 185], [604, 28], [664, 91], [3045, 31], [3111, 22]], "atoms_Å": "Al 0.000 0.000 0.000; C -1.336 -0.787 2.493; C -0.828 -1.318 1.154; H -1.782 -1.581 3.096; H -0.532 -0.340 3.081; H -2.094 -0.013 2.358; H -1.639 -1.785 0.583; H -0.096 -2.120 1.303; Cl 0.196 1.996 0.594; Cl 0.739 -0.497 -1.892"}}, {"species": "AlCl2", "name": "aluminium dichloride", "formula": "AlCl2", "spin": "doublet", "⟨S²⟩_in_ωB97M-V": 0.751, "starts_relaxed": {"by the learned potential": 8, "by DFT, until clearly higher": 3}, "in_PBE0-D3(BJ)": {"bonds_to_the_centre": [{"ligand": "Cl", "count": 2, "distances_Å": {"Al–Cl": 2.101}, "bond_order": 1.0, "relaxed_force_constant_N_per_m": 241, "ligand's_intrinsic_charge_e": -0.36}], "angles_degrees": {"Cl–Al–Cl": [119]}, "centre's_charge_e": {"intrinsic": 0.72, "Bader": 1.63}, "centre's_intrinsic_spin_population": 0.83, "dipole_moment_D": 1.49, "highest_filled_level_eV": -6.72, "orbital_gap_eV": 3.38, "zero_point_energy_kJ_per_mol": 7.0, "entropy_at_298_K_J_per_mol_K": 290, "strongest_harmonic_infrared_bands_[cm⁻¹,km/mol]": [[144, 7], [456, 46], [571, 169]], "atoms_Å": "Al 0.000 0.000 0.000; Cl 0.997 0.455 -1.792; Cl 0.917 -1.303 1.369"}}, {"species": "Et", "name": "ethyl radical", "formula": "C2H5", "smiles": "[CH2]C", "spin": "doublet", "⟨S²⟩_in_ωB97M-V": 0.753}], "run_times": ["search over shapes, conformers and spins, with the learned potential OrbMol-v2, 3 runs (3 to 10 atoms): 9 to 40 s each on 4 vCPUs (AMD EPYC, Intel Xeon).", "PBE0-D3(BJ) relaxations and vibrations, in the DFT code, 3 runs (3 to 10 atoms): 20 to 94 s each on 4 vCPUs (AMD EPYC).", "single points in four functionals, with PBE0's charges and bond orders, in the DFT code, 3 runs (3 to 10 atoms): 10 to 75 s each on 4 vCPUs (AMD EPYC).", "CCSD(T) in a triple-zeta basis, and MP2 in a quadruple-zeta one, in the DFT code (10 atoms): 26 s on 16 vCPUs (AMD EPYC).", "CCSD(T) in a triple-zeta basis, and MP2 in a quadruple-zeta one, in the DFT code, 2 runs (3 to 7 atoms): 8 to 9 s each on 4 vCPUs (AMD EPYC).", "PBE0-D3(BJ) single points of the two unrelaxed fragments, in the DFT code (3 atoms): 5 s on 4 vCPUs (AMD EPYC)."]}